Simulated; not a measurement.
{"property": "capture of carriers at a defect's level", "host": "β-Si₃N₄", "formula": "Si3N4", "space_group": "P6_3/m", "defect": "Ge on a site of Si next to an interstitial O", "symbol": "Ge_Si–O_i", "level": "(-1/-2)", "method": "Every value is calculated by DFT, and not measured, in our plane-wave PAW DFT code. Each is under its method's name: the screened hybrid HSE06; DD-r²SCAN, which is r²SCAN with a share of 1/ε∞ = 0.248 of unscreened exact exchange; the middle-range hybrid HISS; or plain r²SCAN, whose gap is too narrow. The cell has 168 sites, on r²SCAN's lattice, with one mean-value k-point and smooth cutoffs centred on 510 eV (HSE06 and HISS) and 540 eV (DD-r²SCAN and r²SCAN). Each charge's start came from a search of many sites, shapes and spins in r²SCAN and HSE06, on an earlier build. HSE06 relaxed those starts. To find two states that a downhill path joins, one charge's structure is then given the other charge and relaxed. Each method relaxed both states at those spins, and followed each along the line through the minima, with closed shells kept unpolarised. Lower electronic states were searched for at both minima's structures, and not at the other points. The points take a looser SCF tolerance than the default, which moved a test's energy by under 0.2 meV. Where the carrier leaves its orbital on the defect, the difference of the two curves is extended as a straight line. Levels have Kumagai and Oba's correction (Phys. Rev. B 89, 195205), and count from that method's own band edges. The ions beyond the cell are added, as a second vibration that a point charge displaces, to the relaxation energies, Huang–Rhys factors, light, barriers and cross-sections. Cross-sections follow Alkauskas, Yan and Van de Walle (Phys. Rev. B 90, 075202), on each method's anharmonic curves. All take HSE06's electron–phonon coupling with the bands within 26 meV of the edge, uncorrected for the cell's charge, and a point charge's Sommerfeld factor at HSE06's harmonic mean mass. That analysis is by our own code. There is no spin–orbit coupling, dispersion term, vibrational entropy or narrowing of the gap by vibrations.", "lab_check": {"result": "This kind missed most of the marks that were set before it was compared with measurements. Only its levels passed. The figures are HSE06's, mostly for Si, Ge and GaN, and no gate oxide or silicon nitride was checked.", "levels": "Passed in HSE06 and DD-r²SCAN, and missed in the other two. 55 of 57 were found, and missed by 0.13 eV on average (10% of the gap), and by up to 0.67. DD-r²SCAN's missed by 0.13, HISS's by 0.18 and r²SCAN's by 0.28. Differences within a host missed by 0.14 eV, which is 90% of their mean size, though those over 0.2 eV had the right sign in 93% of pairs. The only three in oxides (Ga₂O₃ and ZnO) were all about 0.4 eV too shallow (34 to 71% of their depth). HSE06's gaps of GaN and AlN are 8% too narrow, and the other hybrids' 5 to 16% too wide. Oxides' gaps may be further off.", "relaxation_energies": "Missed. 20 were too large by 0.17 eV on average (53% of the measured mean), as an offset and not a factor, and the other hybrids' were larger still. In GaN about 0.07 eV of that comes from how the measured ones are defined. Changes within a host were good to 28%, and those over 0.1 eV had the right sign in 96% of pairs. Ten phonon energies were 37% too low, largely as they leave out the ions beyond the cell.", "light": "Missed. All 16 energies were too low, by 0.45 eV on average (17%; DD-r²SCAN's missed by 12% and HISS's by 11%) and by up to 1.3 in ZnO, though changes over 0.2 eV within a host all had the right sign. Ten widths in GaN were within 11% on average, but their order was unreliable.", "cross_sections": "Missed badly. 30 of 44 got a value. The 16 that release under three times their relaxation energy were off by a median factor of 10, and by up to 10⁵. The other 14 were off by a median factor of about 6,000, and by up to 10¹⁰ or more, nearly all too low, as were all 7 at attractive centres.", "barriers": "Missed. The cross-sections' own had a value for only 11, which missed by 0.02 eV on average, or as much as their size. Of the 16 classical barriers on the curves, 8 were under 0.1 eV, and the rest were 0.12 to 2.3 eV. So a high barrier or a small cross-section here doesn't show that the real capture is slow."}, "known_error": "A random sample, of 69 levels of 25 defects, was repeated in HSE06 in a cell about twice as large, at one k-point. In gaps over 2 eV the levels moved by 0.3% of the gap on average, the relaxation energies by 1.5% of their mean and the barriers by 5% of theirs. In narrower gaps those were 1.3%, 7% and 27%, the last mostly in a few cases. Cross-sections typically moved under twofold, but at worst by over 10⁵ (in Ge). By the later, fuller set of those repeats, about one in nine distances between the minima, and one in seven Huang–Rhys factors, moved by 10% or more. Searching 26 crossings in all coordinates changed their barriers by about 20% of their mean, and lowered 5 by over 0.1 eV. In a small cell, VASP's HSE06 repeated 172 sums of the two relaxation energies to 0.3% of their mean in the wider gaps, and to 0.5% in the narrower. In one more it ended in another electronic state, and was 55% higher. A barrier that rests on an extended curve is rough. Searching 61 defects again, with three times the random moves, found a lower state at 7 of their 183 stable charges (4%).", "definitions": "Q is the mass-weighted distance along the straight line from the higher charge's minimum (x = 0) to the lower's (x = 1). A charge's relaxation energy is its energy at the other's structure above its own minimum. Its phonon energy is from the cell's curvature along Q about that minimum, and its Huang–Rhys factor counts the phonons in its relaxation. A barrier on the curves is the least classical energy at which the two states meet, with the carrier at its band's edge. Tunnelling or a crossing off the line can make a real activation energy far lower, and a repulsive centre's field adds to it. Marcus's is (released − λ)²/4λ, for the mean relaxation energy λ, where the two are within twofold. A capture is inverted if it releases more than the final charge's relaxation energy. Light's energies are vertical ones, between the level and that band's edge. They're given where they lie in the gap and both charges keep the carrier on the defect, and don't show that it glows. A width is at half height, for a Gaussian. It takes one vibration along the line for all those in the cell, and so is narrower than they would give wherever soft and stiff ones both take part. A cross-section is for direct capture by many phonons alone, into one final structure, and is the coefficient over √(3kT/m), with the density-of-states mass. It leaves out capture through excited or hydrogen-like states, other vibrations, Auger capture and light, so a real one can be far larger. The carrier is taken to be in its band, though many oxides trap holes by themselves. A host's atom between the sites, with an empty site beside it, has sometimes just swung aside by about 1 Å, with its bonds whole. A small v is a vacancy.", "notes_with_values_in_HSE06_unless_they_name_another_method": ["Some of these results are doubtful; see the notes after them."], "band_gap_eV": {"HSE06": 5.77, "DD-r²SCAN": 6.95, "HISS": 6.62, "r²SCAN": 4.99}, "level_above_valence_band_eV": {"HSE06": 1.98, "DD-r²SCAN": 2.62, "HISS": 2.54, "r²SCAN": 1.42}, "distance_between_the_minima_u½Å": {"HSE06": 1.15, "DD-r²SCAN": 1.13, "HISS": 1.12, "r²SCAN": 1.1}, "longest_move_of_an_atom_Å": {"HSE06": 0.11, "DD-r²SCAN": 0.12, "HISS": 0.12, "r²SCAN": 0.11}, "part_of_each_relaxation_energy_from_ions_beyond_the_cell_eV": 0.21, "states": [{"charge": -1, "net_spin_μB": 1, "structure_in_HSE06": "One O lies between the sites, with 1 Si at 1.59 Å and 1 Ge at 2.10 Å. One Ge lies 0.31 Å from a 4-fold site of Si, with 4 N at 1.83 to 1.97 Å and 1 O at 2.10 Å. One Si lies between the sites, with 1 O at 1.59 Å and 3 N at 1.73 to 1.76 Å. A 4-fold site of Si is empty, 2.79 Å from the O, 4.37 Å from the Ge and 1.20 Å from the Si.", "relaxation_energy_eV": {"HSE06": 0.87, "DD-r²SCAN": 0.95, "HISS": 0.99, "r²SCAN": 0.71}, "phonon_energy_meV": {"HSE06": 64, "DD-r²SCAN": 68, "HISS": 70, "r²SCAN": 62}, "Huang_Rhys_factor": {"HSE06": 12.0, "DD-r²SCAN": 12.0, "HISS": 13.0, "r²SCAN": 9.7}}, {"charge": -2, "net_spin_μB": 0, "structure_in_HSE06": "One O lies between the sites, with 1 Si at 1.60 Å and 1 Ge at 2.08 Å. One Si lies between the sites, with 1 O at 1.60 Å and 3 N at 1.73 to 1.76 Å. A 4-fold site of Si is empty, 2.75 Å from the O, 4.35 Å from the Ge and 1.15 Å from the Si.", "relaxation_energy_eV": {"HSE06": 0.95, "DD-r²SCAN": 1.01, "HISS": 1.04, "r²SCAN": 0.88}, "phonon_energy_meV": {"HSE06": 72, "DD-r²SCAN": 76, "HISS": 78, "r²SCAN": 71}, "Huang_Rhys_factor": {"HSE06": 12.0, "DD-r²SCAN": 12.0, "HISS": 12.0, "r²SCAN": 11.0}}], "electron_capture": {"reaction": "Ge_Si–O_i(-1) + e⁻ → Ge_Si–O_i(-2)", "centre": "repulsive", "energy_released_eV": {"HSE06": 3.79, "DD-r²SCAN": 4.33, "HISS": 4.09, "r²SCAN": 3.57}, "barrier_on_the_curves_eV": {"DD-r²SCAN": "over 2.5"}, "Marcus's_barrier_eV": {"HSE06": 2.28, "DD-r²SCAN": "over 2.5", "HISS": 2.32, "r²SCAN": 2.4}, "emitted_light_eV": {"HSE06": 2.84, "DD-r²SCAN": 3.32, "HISS": 3.05, "r²SCAN": 2.69}, "its_width_at_0_K_eV": {"HSE06": 0.66, "DD-r²SCAN": 0.69, "HISS": 0.7, "r²SCAN": 0.64}, "absorbed_light_that_frees_the_carrier_eV": {"HSE06": 4.66, "DD-r²SCAN": 5.28, "HISS": 5.08, "r²SCAN": 4.28}, "doubts_on_the_cross_section": "In HSE06 the capture releases over three times its relaxation energy, where one vibration gives far too little, and other routes usually take over. The coupling along the line is very weak, as it is where symmetry forbids it, so other vibrations, or a band just past the edge, may carry the capture.", "direct_multiphonon_cross_section_at_300_K_cm²": {"HSE06": "under 1e-24", "DD-r²SCAN": "under 1e-24", "HISS": "under 1e-24", "r²SCAN": "under 1e-24"}, "in_HSE06": {"coupling_eV_per_u½Å": 0.0002, "coupling_taken_at": "Ge_Si–O_i(-2)", "Sommerfeld_factor_at_300_K": 0.0019}}, "hole_capture": {"reaction": "Ge_Si–O_i(-2) + h⁺ → Ge_Si–O_i(-1)", "centre": "attractive", "energy_released_eV": {"HSE06": 1.98, "DD-r²SCAN": 2.62, "HISS": 2.54, "r²SCAN": 1.42}, "barrier_rests_on_an_extended_curve_in": "HSE06, DD-r²SCAN, HISS and r²SCAN", "Marcus's_barrier_eV": {"HSE06": 0.31, "DD-r²SCAN": 0.68, "HISS": 0.57, "r²SCAN": 0.12}, "emitted_light_eV": {"HSE06": 1.11, "DD-r²SCAN": 1.67, "HISS": 1.55, "r²SCAN": 0.7}, "its_width_at_0_K_eV": {"HSE06": 0.6, "DD-r²SCAN": 0.65, "HISS": 0.67, "r²SCAN": 0.5}, "absorbed_light_that_frees_the_carrier_eV": {"HSE06": 2.93, "DD-r²SCAN": 3.63, "HISS": 3.58, "r²SCAN": 2.3}, "doubts_on_the_cross_section": "An attractive centre often captures much faster through its hydrogen-like states.", "direct_multiphonon_cross_section_at_300_K_cm²": {"HSE06": 1.5e-15, "DD-r²SCAN": 6.6e-18, "HISS": 4.6e-17, "r²SCAN": 1.7e-14}, "its_range_among_the_hybrids_in_decades": 2.4, "in_HSE06": {"coupling_eV_per_u½Å": 0.065, "coupling_taken_at": "Ge_Si–O_i(-1)", "Sommerfeld_factor_at_300_K": 41.0, "coefficient_at_300_K_cm³_per_s": 1.8e-08, "cross_section_cm²": {"150 K": 2.3e-15, "450 K": 1.7e-15}, "its_activation_energy_near_300_K_eV": 0.0}}, "agreement_between_methods": {"the_level_lies": {"in the gap's lower half": "HSE06, DD-r²SCAN, HISS and r²SCAN"}, "the_lower_barrier_on_the_curves_is": {"the hole's": "HSE06, DD-r²SCAN, HISS and r²SCAN"}, "the_electron's_capture_is": {"inverted": "HSE06, DD-r²SCAN, HISS and r²SCAN"}, "the_hole's_capture_is": {"inverted": "HSE06, DD-r²SCAN, HISS and r²SCAN"}, "range_of_λ_among_the_hybrids_as_percent_of_its_mean": 11}, "atoms_in_HSE06": {"orbital_that_takes_the_carrier": "By Löwdin's projections at x = 0.5 and one k-point, which can make like atoms differ, it has 68% on N4 (mostly p), 6% on N9 (mostly p) and 6% on N10 (mostly p), and 2% on the half of the atoms that is furthest from the defect.", "bonds_and_near_distances_that_change_most_Å_from_-1_to_-2": ["Si3–N4 1.722 → 1.627", "Si2–N4 1.722 → 1.627", "Si3–N14 1.735 → 1.774", "Si2–N13 1.735 → 1.771", "Si2–N12 1.734 → 1.770", "Si3–N11 1.731 → 1.766"], "columns": "atom | place at x = 0, in Å from the defect's middle | move to x = 1, in Å | moments at x = 0 and 1, in μB | Bader charges likewise", "nearest_atoms": ["O1 | -0.89 0.04 0.00 | 0.03 -0.01 0.00 | 0.00 0.00 | -1.59 -1.58", "Ge1 | -1.09 2.13 0.00 | 0.01 -0.03 0.00 | 0.00 0.00 | 2.30 2.30", "Si1 | 0.48 -0.78 0.00 | 0.04 -0.02 0.00 | 0.00 0.00 | 3.21 3.21", "N1 | 0.04 -2.45 0.00 | -0.01 -0.01 0.00 | 0.00 0.00 | -2.39 -2.40", "N2 | 1.38 -0.36 -1.45 | 0.01 0.00 -0.01 | 0.00 0.00 | -2.39 -2.40", "N3 | 1.38 -0.36 1.45 | 0.01 0.00 0.01 | 0.00 0.00 | -2.39 -2.40", "N4 | 2.96 -2.50 0.00 | -0.02 0.02 0.00 | 0.68 0.00 | -1.69 -2.31", "N8 | -0.92 4.10 0.00 | 0.00 -0.01 0.00 | 0.00 0.00 | -2.21 -2.21", "Si2 | 4.50 -1.74 0.00 | -0.09 -0.04 0.00 | 0.05 0.00 | 3.19 3.18", "Si3 | 2.68 -4.20 0.00 | 0.00 0.11 0.00 | 0.05 0.00 | 3.19 3.18", "N9 | 2.87 -2.42 -2.81 | 0.00 0.00 -0.10 | 0.06 0.00 | -2.35 -2.39", "N10 | 2.87 -2.42 2.81 | 0.00 0.00 0.10 | 0.06 0.00 | -2.35 -2.39", "N11 | 1.86 -4.67 1.45 | 0.00 0.01 0.00 | 0.01 0.00 | -2.39 -2.40", "N12 | 5.33 -2.19 -1.46 | 0.00 0.01 0.00 | 0.01 0.00 | -2.39 -2.40", "N13 | 5.33 -2.19 1.46 | 0.00 0.01 0.00 | 0.01 0.00 | -2.39 -2.40", "N14 | 4.24 -4.96 0.00 | -0.01 0.00 0.00 | 0.00 0.00 | -2.40 -2.40"]}, "curves_in_HSE06": {"columns": "x | Q in u½Å | the cell's energy in eV above its own minimum, of Ge_Si–O_i(-1) | of Ge_Si–O_i(-2). Brackets mark a point that the curve leaves out, as one charge's electrons are changing their state there or before it, and a dash one that wasn't obtained.", "points": ["-2.10 | -2.41 | 2.586 | 6.186", "-1.52 | -1.74 | 1.388 | 4.252", "-0.98 | -1.12 | 0.591 | 2.724", "-0.46 | -0.53 | 0.135 | 1.545", "0.00 | 0.00 | 0.000 | 0.747", "0.25 | 0.29 | 0.041 | 0.428", "0.50 | 0.57 | 0.164 | 0.193", "0.75 | 0.86 | 0.372 | 0.049", "1.00 | 1.15 | 0.663 | 0.000", "1.42 | 1.63 | (1.313) | 0.149", "2.26 | 2.59 | – | 1.414", "2.69 | 3.08 | – | 2.617"]}, "host_crystal": {"primitive_cell_Å": ["0.0000 0.0000 -2.9061", "3.8027 -6.5865 0.0000", "-7.6055 0.0000 0.0000"], "supercell_matrix": [[0, 2, 1], [0, 1, -1], [-4, -1, 0]], "nearest_image_Å": 13.2, "means_over_directions_in_r²SCAN": {"optical_permittivity": 4.02, "static_permittivity": 7.75, "mean_longitudinal_optical_phonon_meV": 130}, "masses_of_one_band_and_valley_in_HSE06": {"electron": {"density_of_states": 0.71, "harmonic_mean": 0.47}, "hole": {"density_of_states": 1.0, "harmonic_mean": 0.96}}}, "notes_on_the_results": {"notes_with_values_in_HSE06_unless_they_name_another_method": ["This Ge_Si–O_i(-1) lies 0.26 eV above the lowest that was found at that charge, and so is metastable. The level between the two charges' lowest states is at 2.24 eV from the valence band's edge.", "Ge_Si–O_i(-1) is never the lowest charge (a negative U), by at least 0.14 eV: 0 and -2 are equal at 2.38 eV from the valence band's edge."]}, "run_times": ["HSE06 relaxation and search for lower electronic states in our DFT code, 4 runs (169 atoms): 18 to 27 s each on one H100.", "HSE06 in our DFT code: both charges' relaxations, the points of both curves, and the searches for lower electronic states (169 atoms): 135 s on one H100.", "HSE06 relaxation of the perfect supercell, and band edges in the primitive cell, in our DFT code (168 atoms): 12 s on one H200.", "HSE06 electron–phonon couplings with the band edges in our DFT code (169 atoms): 118 s on one H100.", "DD-r²SCAN in our DFT code: both charges' relaxations, the points of both curves, and the searches for lower electronic states (169 atoms): 167 s on one H100.", "DD-r²SCAN relaxation of the perfect supercell, and band edges in the primitive cell, in our DFT code (168 atoms): 16 s on one H200.", "HISS in our DFT code: both charges' relaxations, the points of both curves, and the searches for lower electronic states (169 atoms): 351 s on one H100.", "HISS relaxation of the perfect supercell, and band edges in the primitive cell, in our DFT code (168 atoms): 27 s on one H200.", "r²SCAN in our DFT code: both charges' relaxations, the points of both curves, and the searches for lower electronic states (169 atoms): 520 s on 32 vCPUs (Intel Xeon 6975P-C).", "r²SCAN relaxation of the perfect supercell, and band edges in the primitive cell, in our DFT code (168 atoms): 9 s on 32 vCPUs (AMD EPYC)."]}